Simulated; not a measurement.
{"property": "energy of a planar fault", "host": "AlSb", "host_structure": "zinc-blende", "fault": "inclusion of four hexagonally stacked layers on (1 1 1)", "series": ["The inclusion of four hexagonally stacked layers on (1 1 1) in zinc-blende crystals", "Planar faults in zinc-blende AlSb"], "definition": "The energy is the excess over the perfect crystal, for each unit of the fault's area. The energy is the whole inclusion's, with both its faces.", "method": "r²SCAN, with plane waves and PAW, in a periodic cell of 32 atoms with no vacuum, and one fault in its 57 Å. The stacking defines the structure, so none was searched for. The atoms and the cell relaxed along the normal, keeping the threefold symmetry. The plane waves faded out smoothly about a cutoff of 300 eV, with Gaussian smearing of 0.01 eV, and energies are taken to zero width. It was relaxed on 6×6×1 k-points, and its energy is on 11×11×1. The DFT code's search for lower electronic states ran on each final structure, and included magnetic ones. HSE06, PBEsol and LDA repeated it as single points on r²SCAN's structures, at 300, 300 and 300 eV. The structures were scaled by 0.997 for PBEsol and 0.989 for LDA, which brings the pure host to that functional's own volume. HSE06 took the coarser mesh, and its energies add r²SCAN's change from that to the finer one. TASK gave band edges alone. There is no spin–orbit coupling, and no vibration or temperature. Neighbours are listed out to 3.26 Å, or to 1.22 times the nearest one's distance if that is more.", "known_errors": "Against measured intrinsic, I2 and single Shockley faults in 20 semiconductors, the median error was 10% (6 mJ/m²) in r²SCAN, 11% in HSE06, 18% in PBEsol and 29% in LDA. r²SCAN missed by a factor of 1.7 to 4.6 in ZnO, where it was low, and in GaN, InN, BeO, ZnS and ZnSe, where it was high. Other stackings' energies weren't checked. Cells half as long again moved 14 faults' energies by 1.2 mJ/m² (0.5%) on average, and at most by 9 (2.5%).", "fault_energy_mJ_per_m2": {"r2SCAN": 61.2, "HSE06": 57.0, "PBEsol": 47.5, "LDA": 50.3}, "agreement": "The methods agree on the sign. They span 13.7, or 25% of their mean size.", "band_edges": {"about": "These are one-electron levels of the repeated cell, with no exciton. Each shift is from the perfect crystal's edge, aligned by the atoms' potentials midway between faults, and a narrowing over the gap means that the bands overlap. r²SCAN looked for the edges at the crystal's valleys and along lines of the plane's zone, and the other functionals took its best k-points, which are in the cell's first two reciprocal vectors. A share is a level's within 8 Å of a fault's middle, where 31% of the atoms lie. A level that the fault binds weakly or repels depends on the faults' spacing, and on the field that their steps of potential leave between them. A shift away from the gap comes from the repetition, and a lone fault has none. Against 12 measured falls of an exciton's energy at stacking faults, HSE06's narrowing had a median error of 23% (0.03 eV). It was within 15% for six of seven faults in 4H-SiC and 78% too large for the (4,1) fault, and 31 to 52% too small in GaN, ZnO and GaAs. Other boundaries' levels weren't checked. Cells half as long again moved five narrowings by 0.02 eV (14%) on average, and more than doubled 3C-SiC's, which is polar.", "HSE06": {"perfect_gap_eV": 1.767, "narrowing_eV": 0.076, "last_filled_level": {"shift_eV": 0.056, "share_near_a_fault": 0.81, "k_in_the_plane": [0.0, 0.0]}, "first_empty_level": {"shift_eV": -0.02, "share_near_a_fault": 0.96, "k_in_the_plane": [0.0, 0.0]}}, "r2SCAN": {"perfect_gap_eV": 1.503, "narrowing_eV": 0.049, "last_filled_level": {"shift_eV": 0.053, "share_near_a_fault": 0.8, "k_in_the_plane": [0.0, 0.0]}, "first_empty_level": {"shift_eV": 0.003, "share_near_a_fault": 0.34, "k_in_the_plane": [0.425, 0.0]}}, "TASK": {"perfect_gap_eV": 2.155, "narrowing_eV": 0.026, "last_filled_level": {"shift_eV": 0.047, "share_near_a_fault": 0.77, "k_in_the_plane": [0.0, 0.0]}, "first_empty_level": {"shift_eV": 0.021, "share_near_a_fault": 0.16, "k_in_the_plane": [0.444, 0.0]}}, "agreement_on_the_narrowing": "The methods agree on the sign. They span 0.05, or 99% of their mean size."}, "rise_in_an_electron's_potential_energy_across_the_fault_towards_the_cation_face_eV": {"r2SCAN": 0.012, "HSE06": 0.016, "PBEsol": 0.017, "LDA": 0.014}, "at_the_fault_r2SCAN": {"energy_for_each_cell_of_the_plane_meV": 63.1, "area_of_that_cell_ang2": 16.53, "on_the_coarser_mesh_mJ_per_m2": 62.0, "expansion_along_the_normal_ang": 0.067, "before_relaxing_mJ_per_m2": 63.0, "layers_by_cubic_or_hexagonal_stacking": "cccccchhhhcccccc", "nearest_inequivalent_atoms": [{"element": "Sb", "height_ang": -4.03, "stacking": "hexagonal", "neighbours_ang": "3 Al at 2.678, 1 Al at 2.686", "bader_charge_e": -1.83}, {"element": "Al", "height_ang": -3.13, "stacking": "hexagonal", "neighbours_ang": "3 Sb at 2.678, 1 Sb at 2.684", "bader_charge_e": 1.83}, {"element": "Sb", "height_ang": -0.45, "stacking": "hexagonal", "neighbours_ang": "3 Al at 2.678, 1 Al at 2.684", "bader_charge_e": -1.83}, {"element": "Al", "height_ang": 0.45, "stacking": "hexagonal", "neighbours_ang": "3 Sb at 2.678, 1 Sb at 2.684", "bader_charge_e": 1.83}, {"element": "Sb", "height_ang": 3.13, "stacking": "hexagonal", "neighbours_ang": "3 Al at 2.678, 1 Al at 2.684", "bader_charge_e": -1.83}, {"element": "Al", "height_ang": 4.03, "stacking": "hexagonal", "neighbours_ang": "3 Sb at 2.678, 1 Sb at 2.686", "bader_charge_e": 1.83}]}, "perfect_crystal_r2SCAN": {"space_group": "F-43m (216)", "unstrained_cell_to_which_the_indices_refer": {"a_ang": 6.178, "b_ang": 6.178, "c_ang": 6.178, "alpha": 90.0, "beta": 90.0, "gamma": 90.0}, "bulk_modulus_at_fixed_shape_and_sites_GPa": 56, "unstrained_gap_eV": 1.5, "atoms": [{"element": "Sb", "neighbours_ang": "4 Al at 2.675", "bader_charge_e": -1.84}, {"element": "Al", "neighbours_ang": "4 Sb at 2.675", "bader_charge_e": 1.84}]}, "structure_r2SCAN": {"space_group": "P3m1 (156)", "cell_ang": [[4.368, 0.0, 0.0], [2.184, 3.783, 0.0], [0.0, 0.0, 57.136]], "atoms_ang": ["Al 0.000 0.000 -0.034", "Sb 0.000 0.000 2.641", "Al 4.368 2.522 3.532", "Sb 4.368 2.522 6.208", "Al 2.184 1.261 7.099", "Sb 2.184 1.261 9.774", "Al 0.000 0.000 10.665", "Sb 0.000 0.000 13.341", "Al 4.368 2.522 14.232", "Sb 4.368 2.522 16.907", "Al 2.184 1.261 17.798", "Sb 2.184 1.261 20.473", "Al 0.000 0.000 21.370", "Sb 0.000 0.000 24.056", "Al 2.184 1.261 24.956", "Sb 2.184 1.261 27.640", "Al 0.000 0.000 28.540", "Sb 0.000 0.000 31.224", "Al 2.184 1.261 32.125", "Sb 2.184 1.261 34.810", "Al 0.000 0.000 35.704", "Sb 0.000 0.000 38.378", "Al 4.368 2.522 39.269", "Sb 4.368 2.522 41.944", "Al 2.184 1.261 42.835", "Sb 2.184 1.261 45.511", "Al 0.000 0.000 46.402", "Sb 0.000 0.000 49.077", "Al 4.368 2.522 49.968", "Sb 4.368 2.522 52.644", "Al 2.184 1.261 53.535", "Sb 2.184 1.261 56.210"]}, "run_times": ["r²SCAN relaxation of the perfect crystal, in the DFT code (2 atoms): 8 s on 8 vCPUs (AMD EPYC).", "r²SCAN relaxation of a fault, with single points of it and of the perfect crystal, in the DFT code (32 atoms): 229 s on 16 vCPUs (Intel Xeon).", "HSE06 single points on r²SCAN's structures, in the DFT code (32 atoms): 319 s on 16 vCPUs (AMD EPYC).", "PBEsol search for the perfect crystal's volume, in the DFT code (2 atoms): 4 s on 8 vCPUs (AMD EPYC).", "PBEsol single points on r²SCAN's structures, in the DFT code (32 atoms): 109 s on 16 vCPUs (Intel Xeon).", "LDA search for the perfect crystal's volume, in the DFT code (2 atoms): 4 s on 8 vCPUs (AMD EPYC).", "LDA single points on r²SCAN's structures, in the DFT code (32 atoms): 66 s on 16 vCPUs (AMD EPYC).", "TASK single points on r²SCAN's structures, in the DFT code (32 atoms): 250 s on 16 vCPUs (Intel Xeon 6975P-C)."]}